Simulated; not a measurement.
{"formula": "Li2ScPuSe4", "space_group": "P2/m", "property": "band gap", "method": {"name": "HSE06, without phonons or spin–orbit coupling", "program": "dft", "known_error": "We have no test on such magnets, and in our tests on four magnetic dioxides of actinides HSE06 missed the measured gap by 0.3 eV on average."}, "notes": ["The least direct gap is taken within one spin.", "Spin–orbit coupling, which is left out, splits a partly filled f shell, and may change this gap markedly.", "Coordinates of k are in the reciprocal axes of the conventional cell.", "The remaining notes are on the crystal's structure and ground state.", "A partly filled 5f shell has several states in r²SCAN, and a calculation can end in one that is up to 0.1 eV per atom above the lowest, with another gap and another ranking of the magnetic orders.", "r²SCAN puts the filled 5f levels of plutonium too high and the empty ones too low, so the real gap may be much wider than r²SCAN's.", "r²SCAN can choose the wrong magnetic order, or give one to a crystal that really has none."], "caution": "The crystal's structure or ground state is in some doubt; see the notes after the results.", "values": {"band_gap_eV": 1.39, "gap_type": "indirect, but nearly direct", "valence_top_at": "Γ", "conduction_bottom_at": "zone-boundary point k = (0.5, 0.5, −0.5)", "least_direct_gap_eV": 1.41, "least_direct_gap_at": "Γ", "band_gap_with_spin_orbit_eV": null}, "structure": {"cell": {"a": 6.841, "b": 4.027, "c": 6.965, "beta": 109.9}, "sites": [["Li", "1a", 0, 0, 0], ["Li", "1f", 0, 0.5, 0.5], ["Sc", "1e", 0.5, 0.5, 0], ["Pu", "1g", 0.5, 0, 0.5], ["Se", "2m", 0.2564, 0, 0.766], ["Se", "2n", 0.248, 0.5, 0.2319]], "relaxed_in": "r²SCAN", "starting_structure": "a calculated one from the Alexandria database"}, "ground_state": {"method": "r²SCAN", "program": "dft", "energy_above_hull_meV_per_atom": 19, "band_gap_eV": 0.53, "band_gap_with_spin_orbit_eV": 0.41, "magnetic_order": "ferromagnetic", "kind_of_order_is_decided_in_this_method": false}, "notes_on_the_results": {"notes": ["Both edges belong to the majority spin.", "HSE06 with spin–orbit coupling isn't set up here for magnets. The change that the coupling makes in r²SCAN would leave a gap of 1.27 eV, but what it does to this partly filled shell there needn't hold in HSE06.", "The remaining notes are on the crystal's structure and ground state.", "The ground state's moments on plutonium are the spins alone, without the orbital moments that spin–orbit coupling brings. The real moments on plutonium, and their order, may be quite different, or they may vanish.", "The magnetic order is undecided, since the lowest states are too close to rank with confidence.", "The gap depends on the order: in r²SCAN and on the same k-points, another state, with opposed spins and no net moment, has a gap that is 0.31 eV wider."]}, "run_times": {"this_property": ["HSE06 single point with band energies, 2 runs (8 atoms, 45 k-points, bands at 9 k-points, spin-polarised): 2.8 to 3.8 min each on 16 vCPUs.", "PBEsol+U single point, 2 runs (8 atoms, 18 k-points, spin-polarised): 7 to 18 s each on 4 vCPUs (Intel Xeon).", "PBEsol+U search for the lowest filling of the orbitals (8 atoms, 18 k-points, spin-polarised, light settings): 38 s on 4 vCPUs (Intel Xeon).", "Together these used 1.8 vCPU-hours."]}}